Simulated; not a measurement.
{"formula": "Rb4Au3Cd", "space_group": "Pmm2", "property": "Bader charges", "method": {"name": "r²SCAN, with Bader's analysis of the density", "program": "our DFT code", "known_error": "In our tests on over 100 crystals, our DFT code's and VASP's mean charges of an element differed by 0.01 e in the median, and by about 0.3 e at most, in perchlorates, where our DFT code's match a calculation with all the electrons."}, "notes": ["Sites are numbered by element in the order of the structure's list, and are given only where an element's atoms differ by 0.05 e or more.", "A Bader charge is not an oxidation state: in a salt it's usually smaller, and in an alloy it also counts how the atoms share the space.", "Our own script averages the atoms' charges, and gives any maximum of the density on a bond between two like atoms of a non-metal or metalloid to those atoms.", "Electrons between the atoms, as in an electride, count as an atom's unless the density has a maximum there.", "The values leave out spin–orbit coupling."], "structure": {"cell": {"a": 4.872, "b": 4.937, "c": 12.728}, "sites": [["Rb", "1a", 0, 0, 0], ["Rb", "1b", 0, 0.5, 0.4832], ["Rb", "1c", 0.5, 0, 0.6875], ["Rb", "1d", 0.5, 0.5, 0.22], ["Au", "1a", 0, 0, 0.2856], ["Au", "1b", 0, 0.5, 0.7894], ["Au", "1c", 0.5, 0, 0.4114], ["Cd", "1d", 0.5, 0.5, 0.8968]], "relaxed_in": "r²SCAN", "starting_structure": "a calculated one from the Alexandria database"}, "values": {"mean_charges_e": {"Rb": 0.72, "Au": -0.87, "Cd": -0.29}, "charges_of_unlike_sites_e": {"Rb1": 0.69, "Rb2": 0.75, "Rb3": 0.72, "Rb4": 0.74, "Au1": -0.82, "Au2": -0.98, "Au3": -0.81}, "mean_basin_volumes_Å3": {"Rb": 32.6, "Au": 44.1, "Cd": 43.5}}, "ground_state": {"method": "r²SCAN", "program": "our DFT code", "energy_above_hull_meV_per_atom": 7, "magnetic_order": "none"}, "run_times": {"this_property": ["Our DFT code, r²SCAN single point with Bader charges (8 atoms, 288 k-points): 56 s on 4 vCPUs (Intel Xeon)."]}}